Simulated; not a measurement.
{"formula": "KLiSO4", "space_group": "P31c", "property": "Bader charges", "method": {"name": "r²SCAN, with Bader's analysis of the density", "program": "our DFT code", "known_error": "In our tests on over 100 crystals, our DFT code's and VASP's mean charges of an element differed by 0.01 e in the median, and by about 0.3 e at most, in perchlorates, where our DFT code's match a calculation with all the electrons."}, "notes": ["A Bader charge is not an oxidation state: in a salt it's usually smaller, and in an alloy it also counts how the atoms share the space.", "Our own script averages the atoms' charges, and gives any maximum of the density on a bond between two like atoms of a non-metal or metalloid to those atoms.", "The remaining notes are on the crystal's structure and ground state.", "The gap in r²SCAN is typically 20 to 30% too narrow, by our tests."], "values": {"mean_charges_e": {"K": 0.9, "Li": 0.91, "S": 4.09, "O": -1.47}, "mean_basin_volumes_Å3": {"K": 19.7, "Li": 3.0, "S": 3.5, "O": 17.2}}, "structure": {"cell": {"a": 5.11, "c": 8.705}, "sites": [["K", "2a", 0, 0, 0], ["Li", "2b", "1/3", "2/3", 0.1872], ["S", "2b", "1/3", "2/3", 0.7984], ["O", "2b", "1/3", "2/3", 0.9684], ["O", "6c", 0.0574, 0.3946, 0.7432]], "relaxed_in": "r²SCAN", "starting_structure": "a calculated one from the Materials Project"}, "ground_state": {"method": "r²SCAN", "program": "our DFT code", "energy_above_hull_meV_per_atom": 0, "magnetic_order": "none"}, "notes_on_the_results": {"notes": ["The basins leave out 4% of the cell, where the density is under 0.001 electrons per bohr³.", "The remaining notes are on the crystal's structure and ground state.", "The crystal's relaxation began in space group Cc with 14 atoms in the primitive cell, and ended within 0.03 Å of the higher symmetry of space group P31c."]}, "run_times": {"this_property": ["Our DFT code, r²SCAN single point with Bader charges (14 atoms, 180 k-points): 18 s on 4 vCPUs (AMD EPYC)."]}}